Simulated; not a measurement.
{"formula": "NaNp2Cl8", "space_group": "C2/m", "property": "Mössbauer parameters", "of": {"nucleus": "237Np"}, "method": {"name": "r²SCAN", "program": "dft", "known_error": "In our tests its isomer shifts missed 6 measured ones by 6 mm/s on average, of a range of 92."}, "notes": ["The parameters are for atoms at rest. They are calculated with harder PAW data than usual. Velocities are for the γ ray of 59.54 keV. They are calculated without the U, on the structure and in the magnetic order that r²SCAN+U gave. The coupling is eQVzz, for the ground level's tabulated quadrupole moment Q of +3886 mb (Stone, IAEA, INDC(NDS)-0833, 2021).", "The isomer shift is against NpAl₂, from the density at the nucleus by a straight line that is fitted to the measured shifts of 6 sites. So few sites, of which only one is in a metal, make the known error itself unsure. The one of Np(VI) was missed by 16 mm/s when it was left out of the fit. We haven't compared this nucleus's calculated couplings with measured ones.", "Spin–orbit coupling is left out, which can move the gradients at and beside Np. In our tests it moved some heavy elements' by next to nothing, and Bi's in Bi₂Se₃ by over half.", "The gradients are those of the magnetic state, whose order, uneven filling of the orbitals or slight distortion can give a site a gradient or an asymmetry that the structure's symmetry forbids.", "The remaining notes are on the crystal's structure and ground state.", "The ground state's moments on neptunium are the spins alone, without the orbital moments that spin–orbit coupling brings. The real moments on neptunium, and their order, may be quite different, or they may vanish.", "The ground state's two gaps alone don't show whether spin–orbit coupling has inverted the bands.", "r²SCAN+U can choose the wrong magnetic order, or give one to a crystal that really has none."], "caution": "The crystal's structure or ground state is in some doubt; see the notes after the results.", "structure": {"cell": {"a": 10.949, "b": 8.607, "c": 7.103, "beta": 102.45}, "sites": [["Na", "2a", 0, 0, 0], ["Np", "4i", 0.311, 0, 0.551], ["Cl", "4i", 0.1961, 0, 0.8324], ["Cl", "4i", 0.4377, 0, 0.2607], ["Cl", "8j", 0.1346, 0.1921, 0.3229]], "relaxed_in": "r²SCAN+U (U = 1 eV on Np)", "starting_structure": "a calculated one from the Open Quantum Materials Database"}, "values": {"sites": {"Np": {"isomer_shift_mm_per_s": 13, "quadrupole_coupling_mm_per_s": null}}}, "ground_state": {"method": "r²SCAN+U", "program": "dft", "energy_above_hull_meV_per_atom": 48, "magnetic_order": "ferromagnetic", "kind_of_order_is_decided_in_this_method": false}, "notes_on_the_results": {"notes": ["At Np the calculation gives a quadrupole coupling eQVzz of −16.31 mm/s, from Vzz = −8.33 at 23° to its shortest bond (to Cl) and η = 0.49, with Vzz in 10²¹ V/m².", "No quadrupole coupling is given as a value, since the f shell may be partly filled, and this calculation can't be relied on for which of its orbitals are filled.", "No hyperfine field is given, since at Np it usually comes mostly from the 5f electrons' orbital moment, which needs spin–orbit coupling.", "The remaining notes are on the crystal's structure and ground state.", "The magnetic order is undecided, since the lowest states are too close to rank with confidence.", "An order of the f orbitals shifts atoms by up to 0.06 Å, which is averaged out in the structure that is given.", "The electrons with a U may settle in several states, and this is the lowest that a search found in this cell."]}, "run_times": {"this_property": ["r²SCAN single point (11 atoms, 30 k-points, spin-polarised): 2.2 min on 4 vCPUs (Intel Xeon).", "r²SCAN single point (11 atoms, 147 k-points, spin-polarised): 57 s on 16 vCPUs (AMD EPYC).", "r²SCAN single point with electric field gradients (11 atoms, 147 k-points, spin-polarised, 800 eV cutoff): 4.7 min on 16 vCPUs (Intel Xeon).", "Together these used 1.7 vCPU-hours."]}}